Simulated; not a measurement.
{"material": "amorphous Ge₂₃Si₅Te₆₂Se₁₀", "family": "infrared chalcogenide glasses", "design": {"base": "Te", "second": "Se", "second_percent": 10, "third": "Ge", "third_percent": 23, "fourth": "Si", "fourth_percent": 5}, "nominal_atomic_percent": {"Ge": 23.0, "Se": 10.0, "Si": 5.0, "Te": 62.0}, "method": "One cell of this glass, which learned potentials quenched from the melt and DFT then relaxed. One cell's values scatter about the glass's. The melts were cooled under a load, which was chosen to bring six trial glasses near their measured densities. So fast a quench leaves more disorder than a real glass has, and the composition may really crystallise or unmix. VASP then calculated the cells in r²SCAN+rVV10 at one k-point, without spin. A cell counts as relaxed if no force is over 0.15 eV/Å. A learned potential proposes how the ions follow a strain or a field, and directions in which it slides are pinned. That can leave one cell's modulus a fifth too high. The moduli are Voigt's averages, an upper bound. Neighbours are counted within 0.4 Å of the sum of their covalent radii but not across four-membered rings, and their means are over the atoms. The mean bond length averages each kind of bond's median. The formation energy is from the elements' crystals and molecules, whose runs had their own cutoff and k-meshes, with no correction. The electrons' responses are plain r²SCAN's. The spectrum is of independent electrons on a finer mesh, with the empty bands raised by HSE06's shift. Tauc's line is fitted where α is 100,000 to 400,000 per cm. The index is at 1550 nm, from that spectrum alone. The index leaves out the defects' absorption, below the Tauc gap or under 0.25 eV in r²SCAN. A nearly gapless cell's index can be a fifth from the others'.", "check_against_measurements": {"summary": "Against measurements on chalcogenide films and glasses, this method's mean error, and its root-mean-square error in a change, were: density 3% low and 4% (32 cases, and 1 with no value); Young's modulus 14% low and 20% (32 cases); index 7% high and 11% (18 cases); dielectric constant κ 4% high and 24% (8 cases, and 2 with no value); Tauc gap 22% low and 29% (27 cases). Over amorphous materials of all sorts, they were 1% high and 2% for 50 bond lengths, and 1% high and 13% for 53 coordination numbers. Between like materials the Tauc gap did no better than predicting no change. There were too few cases to judge dielectric constant κ. No formation energy or thermal conductivity was compared.", "properties": {"density": {"bar": "met", "least_change_taken_as_resolved": "10%"}, "Young's modulus": {"bar": "missed, with an error in a change of 20%, against a bar of 13% and 44% for predicting no change", "least_change_taken_as_resolved": "22%"}, "refractive index": {"bar": "missed, with an error in a change of 11%, against a bar of 3.5% and 22% for predicting no change", "least_change_taken_as_resolved": "13%"}, "mean bond length": {"bar": "missed, with an error in a change of 2.7% among films, against a bar of 2% and 22% for predicting no change", "least_change_taken_as_resolved": "4%"}, "mean coordination number": {"bar": "missed, with an error in a change of 13% (15% among films), against a bar of 10% and 69% for predicting no change", "least_change_taken_as_resolved": "17%"}}, "failed": {"Tauc gap, between like materials": "an error in a change of 29%, against a bar of 9% and 24% for predicting no change"}}, "atoms_in_the_cell": {"Ge": 23, "Se": 10, "Si": 5, "Te": 62}, "density_g_per_cm3": 5.047, "youngs_modulus_gpa": 17.285, "mean_coordination": 2.6, "mean_bond_length_angstrom": 2.616, "formation_energy_ev_per_atom": 0.012, "bulk_modulus_gpa": 12.095, "shear_modulus_gpa": 6.849, "failures": [], "structure_from_the_learned_potential": {"cubic_cell_side_angstrom": 14.905, "positions_angstrom": {"Ge": [[8.44, 11.847, 3.427], [13.7, 1.694, 11.787], [2.066, 9.362, 9.45], [13.519, 8.212, 10.2], [1.264, 13.155, 8.158], [7.015, 12.127, 0.24], [12.048, 5.042, 5.583], [4.26, 6.716, 11.797], [8.869, 10.606, 7.412], [0.172, 3.703, 0.546], [2.127, 13.846, 2.442], [13.628, 1.738, 0.24], [5.46, 7.645, 8.611], [4.417, 12.623, 10.206], [6.642, 8.806, 5.133], [7.004, 4.837, 11.725], [10.912, 11.597, 0.303], [9.722, 2.944, 3.409], [3.514, 1.822, 5.155], [4.193, 4.735, 2.548], [10.201, 6.716, 10.75], [8.893, 13.438, 12.271], [13.989, 3.166, 8.29]], "Se": [[8.653, 0.981, 2.582], [3.62, 14.097, 0.533], [7.025, 6.668, 6.191], [3.167, 11.617, 8.252], [7.681, 14.174, 14.17], [7.813, 3.747, 4.572], [10.149, 8.823, 6.398], [12.13, 6.474, 9.396], [8.344, 7.747, 9.488], [5.485, 14.216, 8.602]], "Si": [[8.946, 7.163, 7.356], [1.158, 6.828, 14.798], [6.804, 1.988, 3.509], [3.166, 12.08, 14.462], [6.395, 0.908, 9.931]], "Te": [[12.418, 9.871, 11.898], [11.977, 6.724, 3.61], [2.128, 2.975, 13.852], [4.87, 1.347, 11.923], [8.758, 10.197, 14.892], [13.236, 0.213, 2.273], [8.275, 5.579, 0.275], [6.427, 6.396, 2.143], [6.248, 12.946, 2.568], [4.45, 9.171, 10.805], [5.137, 4.785, 9.845], [14.121, 9.632, 8.053], [13.946, 5.638, 14.215], [14.285, 5.372, 6.875], [1.103, 4.49, 2.863], [6.218, 10.338, 7.259], [1.17, 7.273, 2.36], [8.844, 0.508, 10.556], [0.336, 3.419, 10.543], [11.407, 13.132, 13.119], [1.181, 8.944, 13.463], [3.036, 12.524, 4.529], [1.635, 12.029, 12.406], [5.257, 10.861, 13.77], [0.89, 7.207, 11.098], [9.446, 4.279, 11.119], [12.7, 0.087, 10.005], [4.119, 4.338, 5.255], [2.494, 1.02, 7.496], [11.558, 2.383, 8.886], [8.403, 12.831, 5.933], [1.5, 1.271, 3.446], [2.309, 14.269, 10.92], [4.485, 8.465, 3.711], [10.815, 7.833, 13.001], [2.686, 9.364, 5.57], [12.69, 9.854, 0.963], [8.038, 11.203, 11.199], [6.683, 2.823, 8.307], [10.598, 4.471, 1.526], [6.71, 7.159, 12.814], [12.034, 2.608, 4.641], [12.242, 10.747, 3.809], [0.322, 0.44, 13.544], [1.959, 10.526, 1.143], [10.592, 13.075, 2.45], [11.826, 2.564, 13.456], [5.09, 2.358, 1.724], [8.289, 9.254, 3.13], [14.776, 1.241, 6.708], [2.8, 7.392, 7.591], [14.858, 12.736, 1.507], [14.289, 11.809, 9.806], [6.51, 2.988, 13.471], [12.248, 12.006, 6.681], [10.245, 11.271, 9.512], [13.706, 8.549, 4.843], [3.349, 5.596, 14.315], [9.984, 4.859, 7.206], [5.733, 0.448, 5.202], [10.796, 14.237, 5.872], [0.417, 12.475, 5.568]]}}, "structure_relaxed_by_dft": {"cubic_cell_side_angstrom": 15.123, "positions_angstrom": {"Ge": [[8.475, 11.958, 3.526], [14.042, 1.798, 11.897], [2.023, 9.633, 9.461], [13.651, 8.412, 10.111], [1.201, 13.471, 8.24], [7.116, 12.233, 0.263], [12.094, 5.154, 5.697], [4.483, 6.724, 11.599], [8.95, 10.757, 7.795], [0.402, 3.882, 0.303], [2.013, 14.15, 2.475], [14.008, 1.877, 0.141], [5.446, 8.063, 8.698], [4.414, 12.579, 10.258], [6.668, 8.975, 5.309], [7.212, 4.748, 11.9], [11.031, 11.48, 0.454], [9.632, 2.957, 3.609], [3.377, 1.768, 5.139], [4.45, 4.668, 2.848], [10.344, 6.969, 10.865], [9.296, 13.446, 12.661], [14.127, 3.174, 8.343]], "Se": [[8.656, 0.921, 2.789], [3.65, 14.35, 0.674], [7.032, 6.82, 6.33], [3.112, 11.902, 8.211], [8.099, 14.223, 14.566], [7.688, 3.673, 4.794], [10.163, 8.981, 6.568], [12.196, 6.676, 9.397], [8.372, 7.806, 9.653], [6.09, 13.932, 8.982]], "Si": [[8.983, 7.292, 7.489], [1.195, 7.127, 14.723], [6.77, 1.9, 3.661], [3.195, 12.398, 14.686], [6.777, 0.474, 10.356]], "Te": [[12.707, 10.147, 11.915], [12.135, 6.869, 3.743], [2.304, 3.193, 13.742], [5.245, 1.067, 12.32], [8.777, 10.197, 0.152], [13.401, 0.432, 2.171], [8.115, 5.582, 0.456], [6.235, 6.606, 2.223], [6.297, 13.032, 2.581], [4.365, 9.368, 10.982], [5.487, 4.492, 9.931], [14.312, 9.936, 8.038], [14.209, 5.847, 14.385], [14.361, 5.412, 6.965], [1.616, 4.858, 2.543], [6.16, 10.497, 7.409], [1.484, 7.641, 2.055], [9.252, 0.259, 10.927], [0.403, 3.477, 10.526], [11.748, 13.105, 13.604], [1.089, 9.235, 13.361], [2.86, 12.694, 4.506], [1.685, 12.486, 12.634], [5.299, 11.335, 13.788], [0.767, 7.435, 11.051], [9.729, 4.516, 11.411], [12.994, 0.129, 10.204], [4.036, 4.289, 5.428], [2.343, 1.081, 7.479], [11.749, 2.35, 9.076], [8.349, 12.921, 6.017], [1.428, 1.441, 3.349], [2.704, 14.544, 11.109], [4.514, 8.753, 3.815], [11.061, 8.094, 13.095], [2.604, 9.635, 5.573], [12.75, 9.701, 1.036], [8.499, 11.148, 11.655], [7.042, 2.391, 8.732], [10.402, 4.636, 1.797], [6.754, 7.091, 12.949], [11.984, 2.693, 4.782], [12.446, 10.836, 3.998], [0.493, 0.581, 13.656], [1.734, 10.831, 0.909], [10.63, 13.073, 2.519], [12.197, 2.701, 13.575], [5.238, 2.466, 1.726], [8.37, 9.345, 3.305], [14.835, 1.226, 6.74], [2.867, 7.676, 7.61], [14.928, 13.195, 1.42], [14.537, 11.961, 9.997], [7.12, 2.727, 13.528], [12.263, 12.169, 6.741], [10.663, 11.195, 9.978], [13.993, 8.624, 4.871], [3.376, 5.887, 14.102], [10.02, 4.968, 7.309], [5.545, 0.337, 5.219], [10.671, 14.391, 6.211], [0.317, 12.756, 5.688]]}}, "run_times": ["melt and quench on a learned NEP in LAMMPS, and an anneal on PET-MAD-S 1.6, 6 runs (100 atoms): 1,268 to 1,319 s each on 4 vCPUs (AMD EPYC).", "r²SCAN+rVV10 relaxation in VASP, 6 runs (100 atoms): 1,174 to 2,327 s each on 16 vCPUs (AMD EPYC, Intel Xeon).", "r²SCAN response to a field in VASP, 4 runs (100 atoms): 1,383 to 4,339 s each on 16 vCPUs (AMD EPYC, Intel Xeon).", "r²SCAN+rVV10 force constants in VASP, 4 runs (100 atoms): 738 to 1,265 s each on 16 vCPUs (AMD EPYC).", "r²SCAN+rVV10 elastic constants in VASP, 6 runs (100 atoms): 805 to 2,153 s each on 16 vCPUs (AMD EPYC, Intel Xeon).", "HSE06 levels in VASP, 4 runs (100 atoms): 195 to 296 s each on 16 vCPUs (AMD EPYC, Intel Xeon).", "r²SCAN optical spectrum in VASP, 4 runs (100 atoms): 422 to 807 s each on 16 vCPUs (AMD EPYC, Intel Xeon)."]}